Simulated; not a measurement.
{"formula": "Cs3ZnH5", "space_group": "I4/mcm", "property": "point defect", "of": {"defect": "interstitial Li"}, "method": {"name": "HSE06 supercell at one k-point, with the atoms held where r²SCAN left them after a search in PBEsol, and corrected for its size", "program": "VASP 6.6.1, with our DFT code for the band gap and the permittivities, and pydefect 0.10.1 for the correction"}, "notes": ["Charges from +1 to −1 were calculated, in a supercell of 72 atoms whose images lie 11.7 Å apart. There, at one mean-value k-point, away from Γ, VASP relaxed eight defect structures with PBEsol, and then, with r²SCAN, the best at each charge that the defect held. A relaxation stops, often at its first step in the second functional, once it is predicted to gain under 4 meV more in the first or 8 meV in the second, and that gain is counted. One that runs out of steps may have up to 50 meV left. The size correction (after Kumagai and Oba) uses a static permittivity of 8.0 to 8.6 by axis.", "Only its likeliest places were calculated, so a lower one may have been missed. Only the nearest neighbours are listed, so longer bonds may be left out.", "The remaining notes are on the crystal's structure and ground state.", "The gap in r²SCAN is typically 20 to 30% too narrow, by our tests."], "caution": "Some of these results are doubtful; see the notes after them.", "values": {"host_band_gap_eV": 3.71, "stable_charges": [1, 0], "further_charges_may_be_stable": true, "transition_levels": [{"charges": "+1/0", "above_valence_band_eV": 3.34, "below_conduction_band_eV": 0.36}]}, "structure": {"cell": {"a": 8.246, "c": 12.206}, "sites": [["Cs", "4a", 0, 0, 0.25], ["Cs", "8h", 0.1781, 0.6781, 0], ["Zn", "4b", 0, 0.5, 0.25], ["H", "4c", 0, 0, 0], ["H", "16l", 0.1149, 0.6149, 0.3297]], "relaxed_in": "r²SCAN", "starting_structure": "a calculated one from the Materials Project"}, "ground_state": {"method": "r²SCAN", "program": "our DFT code", "energy_above_hull_meV_per_atom": 0, "magnetic_order": "none"}, "notes_on_the_results": {"notes": ["VASP then ran HSE06 on three of the defect's structures and on the perfect cell, with the atoms held. Those are the states that were stable in r²SCAN or might become so, and the hybrid hasn't tested any other charge. The valence-band top is the perfect cell's highest level, moved by r²SCAN's step from its k-point to the true top, and the gap of 3.7 eV is HSE06's by our DFT code.", "The study in r²SCAN has these doubts. A charge more negative than 0 would be unusual for this defect, and isn't counted. Whether a charge more negative than 0 is stable isn't known, since that turns on an energy that this method can't give. The hybrid ran only on its structures, so a level beside a charge of −1 isn't settled here either.", "As the Fermi level rises through the gap, the defect's charge seems to go from +1 to 0, then −1. (+1/0) lies 3.34 eV above the valence-band top and 0.36 eV below the conduction-band bottom. (0/−1) isn't settled, and came out 3.57 eV above the valence-band top and 0.14 eV below the conduction-band bottom.", "Counting from the valence-band top, the study from r²SCAN's energies, in the same gap, has (+1/0) at 3.32 eV; (0/−1) at 3.55 eV. Not all of that study's levels are settled.", "At a charge of +1, it has 4 H at 1.93 to 2.09 Å, and one H atom has moved 1.0 Å towards it. At a charge of 0, with one unpaired electron and 47% of the atoms' spin on one Li, it has 3 H at 1.90 to 2.10 Å and 1 Zn at 2.21 Å, and 2 H atoms have moved 1.6 Å off their sites. At a charge of −1, it has 3 H at 1.94 to 2.23 Å and 1 Zn at 2.25 Å, and 2 H atoms have moved 1.8 to 1.9 Å off their sites.", "At a charge of −1 the defect has more electrons than its kind usually holds. The extra electrons may be trapped on the host's atoms beside it, and no run shows whether they would be lower if trapped far away.", "HSE06 often makes so wide a gap too narrow, by a few tenths of an eV or, in the widest, by over 2 eV, so levels may lie further from one edge or both than is given, and one just inside the true gap may be missed."], "on_the_method": {"known_error": "This sort of defect wasn't checked systematically, but donors' levels deeper than 0.1 eV were 0.3 eV from measured ones on average, and anion vacancies' 0.5 eV."}}, "run_times": {"this_property": ["Our DFT code, r²SCAN single point (18 atoms, 3×3×3 k-mesh): 7 s on 4 vCPUs (AMD EPYC).", "Our DFT code, HSE06 single point (18 atoms, 16 k-points): 36 s on 16 vCPUs (AMD EPYC).", "Our DFT code, r²SCAN single point with band energies (18 atoms, 75 k-points, bands at 4 k-points): 10 s on 4 vCPUs (AMD EPYC).", "Our DFT code, r²SCAN DFPT Γ-point phonons, permittivity and Born charges with their ground state (18 atoms, 3×3×3 k-mesh, further k-points of its own for the field's response): 28 s on 16 vCPUs (AMD EPYC).", "pydefect, finite-size charge corrections, 10 runs: 2 to 3 s each on 4 vCPUs (AMD EPYC), summing to 22 s.", "Its runs, timed or not, include those on the perfect crystal, and the semilocal search for the defect's structures."]}}